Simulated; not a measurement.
{"formula": "CeBi2NpO8", "space_group": "P-1", "property": "band gap", "method": {"name": "HSE06, without phonons or spin–orbit coupling", "program": "dft", "known_error": "We have no test on such magnets, and in our tests on four magnetic dioxides of actinides HSE06 missed the measured gap by 0.3 eV on average."}, "notes": ["The least direct gap is taken within one spin.", "Spin–orbit coupling, which is left out, splits a partly filled f shell, and may change this gap markedly.", "Coordinates of k are in the reciprocal axes of the conventional cell.", "The remaining notes are on the crystal's structure and ground state.", "A partly filled 5f shell has several states in r²SCAN, and a calculation can end in one that is up to 0.1 eV per atom above the lowest, with another gap and another ranking of the magnetic orders.", "The ground state's moments on neptunium are the spins alone, without the orbital moments that spin–orbit coupling brings. The real moments on neptunium, and their order, may be quite different, or they may vanish.", "r²SCAN puts the filled 5f levels of neptunium too high and the empty ones too low, so the real gap may be much wider than r²SCAN's, as it was by 1.5 to 2 eV in our tests of three dioxides.", "r²SCAN can choose the wrong magnetic order, or give one to a crystal that really has none."], "caution": "The crystal's structure or ground state is in some doubt; see the notes after the results.", "values": {"band_gap_eV": 1.96, "gap_type": "indirect", "valence_top_at": "zone-boundary point k = (0, 0.5, 0)", "conduction_bottom_at": "zone-boundary point k = (0.5, 0, 0.5)", "least_direct_gap_eV": 2.11, "least_direct_gap_at": "zone-boundary point k = (0, 0.5, 0)", "band_gap_with_spin_orbit_eV": null}, "structure": {"cell": {"a": 3.875, "b": 5.659, "c": 7.721, "alpha": 86.75, "beta": 88.82, "gamma": 86.54}, "sites": [["Ce", "1a", 0, 0, 0], ["Bi", "2i", 0.4969, 0.5322, 0.2447], ["Np", "1b", 0, 0, 0.5], ["O", "2i", 0.0245, 0.2646, 0.7553], ["O", "2i", 0.0258, 0.1891, 0.2829], ["O", "2i", 0.457, 0.7851, 0.4726], ["O", "2i", 0.4916, 0.7607, 0.9965]], "relaxed_in": "r²SCAN", "starting_structure": "a calculated one from the Alexandria database"}, "ground_state": {"method": "r²SCAN", "program": "dft", "energy_above_hull_meV_per_atom": 75, "band_gap_eV": 0.95, "band_gap_with_spin_orbit_eV": 0.82, "magnetic_order": "ferromagnetic", "kind_of_order_is_decided_in_this_method": false}, "notes_on_the_results": {"notes": ["Both edges belong to the majority spin.", "HSE06 with spin–orbit coupling isn't set up here for magnets. The change that the coupling makes in r²SCAN would leave a gap of 1.83 eV, but what it does to this partly filled shell there needn't hold in HSE06.", "The remaining notes are on the crystal's structure and ground state.", "The magnetic order is undecided, since the lowest states are too close to rank with confidence."]}, "run_times": {"this_property": ["HSE06 single point with band energies, 2 runs (12 atoms, 48 k-points, bands at 7 k-points, spin-polarised): 12 to 13 min each on 16 vCPUs (Intel Xeon).", "PBEsol+U single point, 2 runs (12 atoms, 16 k-points, spin-polarised): 16 to 19 s each on 4 vCPUs (Intel Xeon).", "PBEsol+U search for the lowest filling of the orbitals (12 atoms, 16 k-points, spin-polarised, light settings): 48 s on 4 vCPUs (Intel Xeon).", "Together these used 6.8 vCPU-hours."]}}